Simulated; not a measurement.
{"series": "Ti in place of the oxide's cation, in a stack of amorphous HfO₂ and amorphous SiO₂ between TiN(001) electrodes with 1.7 more O per nm², by its depth", "what_changes": "its depth", "about": "These values are gathered from the members' own records, and the series may have further members that aren't given here. A pair of members is compared in the methods that have both. The methods disagree on it if two put it in opposite orders, each by more than any stated margin, and it's otherwise too close to tell if one is within that margin. Signs are counted likewise. A percentage is null where the mean size is within the margin. Agreement between methods doesn't show that they're right.", "quantities": [{"quantity": "the formation energy at the electrode's Fermi level, with atoms from their elements, in eV"}, {"quantity": "the shift of the electron barrier at the nearer interface, in eV", "methods_and_checks": ["Plane-wave PAW DFT, with waves that fade out about a cutoff of 510 eV and end at 561, a shifted 2×2×1 k-mesh and 0.2 eV of Gaussian smearing, extrapolated to none. The meta-GGA r²SCAN relaxed all the atoms, and so did the screened hybrid HSE06 for a defect that was put over 3.5 Å into the oxide. The other values, with the meta-GGA LAK's and the GGA PBEsol's, are single points on r²SCAN's structures. Each functional's last run had a search for lower electronic states, and a free spin unless a note says otherwise. A hybrid gives the oxide the widest gap of these, and is the least suited to the metal. Against 10 measured barriers for electrons, in stacks with stoichiometric interfaces, HSE06 was 1.34 eV off on average (42% of their size), mostly too low. That failed our check, as it did no better between like cases than predicting no change. Against 8 measured barriers for electrons, in stacks with oxidised interfaces, HSE06 was 0.80 eV off on average (25% of their size), mostly too low. That failed our check, as it did no better between like cases than predicting no change. A defect's shift of the barrier had the measured sign in 9 of 9 cases in HSE06, as a median over sites, though 7 of those medians were under 0.1 eV. No formation energy or size of a shift was checked. The members also differ in their sites' own bonding. The cell is neutral, so any charge on the defect comes from the electrodes, whose Fermi level sets it. Every value is for this cell's 8.6 × 10¹³ defects per cm², with no correction to a lone defect. Inside the oxide that density favours smaller charges, lowers a positive defect's levels and raises a negative one's. No value has vibrations or temperature. The clean stack has fields of its own, which a charged defect feels: its bands fall towards the boundary between the oxides from both sides, by about 1.2 eV through the SiO₂. "], "members": [{"member": "2.1 Å from the electrode's outer plane at interface 1, where Hf140 had six O and one N", "note": "In r²SCAN the bonding also changed over 5 Å from the defect (13 bonds), which is particular to this model, and the bands' shifts include that dipole. Atoms there moved by up to 1.3 Å, so in another cell the energy could differ by half an eV or more. ", "HSE06": -0.05, "LAK": -0.02, "r²SCAN": -0.02, "PBEsol": -0.03}, {"member": "2.8 Å from the electrode's outer plane at interface 2, where Si251 had four O", "HSE06": 0.11, "LAK": 0.1, "r²SCAN": 0.1, "PBEsol": 0.09}], "agreement": {"margin": 0.02, "all methods": {"on_each_member's_sign": {"agree": 1, "disagree": 0, "too_close_to_tell": 1}, "on_each_pair's_order": {"agree": 1, "disagree": 0}}, "LAK against HSE06": {"on_each_member's_sign": {"agree": 1, "disagree": 0, "too_close_to_tell": 1}, "on_each_pair's_order": {"agree": 1, "disagree": 0}, "mean_difference": 0.01, "mean_absolute_difference_as_percent_of_the_mean_size": 25.0, "mean_absolute_difference_in_changes_between_members_as_percent_of_their_mean_size": 25.0}, "r²SCAN against HSE06": {"on_each_member's_sign": {"agree": 1, "disagree": 0, "too_close_to_tell": 1}, "on_each_pair's_order": {"agree": 1, "disagree": 0}, "mean_difference": 0.01, "mean_absolute_difference_as_percent_of_the_mean_size": 25.0, "mean_absolute_difference_in_changes_between_members_as_percent_of_their_mean_size": 25.0}, "PBEsol against HSE06": {"on_each_member's_sign": {"agree": 2, "disagree": 0}, "on_each_pair's_order": {"agree": 1, "disagree": 0}, "mean_difference": 0.0, "mean_absolute_difference_as_percent_of_the_mean_size": 25.0, "mean_absolute_difference_in_changes_between_members_as_percent_of_their_mean_size": 25.0}}}]}